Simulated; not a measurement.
{"formula": "BaZn2SnGe", "space_group": "I4mm", "property": "Mössbauer parameters", "of": {"nucleus": "119Sn"}, "method": {"name": "r²SCAN", "program": "dft", "known_error": "In our tests its isomer shifts missed 27 measured ones by 0.12 mm/s on average, and its splittings were typically a quarter off, and too large for tin(II)."}, "notes": ["The parameters are for atoms at rest. Velocities are for the γ ray of 23.87 keV. The splitting has the sign of eQVzz, for the excited level's tabulated quadrupole moment Q of −132 mb (Stone, IAEA, INDC(NDS)-0833, 2021).", "The isomer shift is against CaSnO₃ or SnO₂, from the density at the nucleus by a straight line that is fitted to the measured shifts of 27 sites. How well it ranks similar crystals hasn't been tested.", "Spin–orbit coupling is left out, which can move the gradients at and beside Sn. In our tests it moved some heavy elements' by next to nothing, and Bi's in Bi₂Se₃ by over half."], "values": {"sites": {"Sn": {"isomer_shift_mm_per_s": 1.86, "quadrupole_splitting_mm_per_s": -0.91, "Vzz_1e21_V_per_m2": 11.0, "asymmetry": 0, "Vzz_axis": "along c (towards a neighbouring Ge)"}}}, "structure": {"cell": {"a": 4.681, "c": 10.848}, "sites": [["Ba", "2a", 0, 0, 0], ["Zn", "4b", 0, 0.5, 0.2396], ["Sn", "2a", 0, 0, 0.3716], ["Ge", "2a", 0, 0, 0.6244]], "relaxed_in": "r²SCAN", "starting_structure": "a calculated one from the Open Quantum Materials Database"}, "ground_state": {"method": "r²SCAN", "program": "dft", "energy_above_hull_meV_per_atom": 23, "magnetic_order": "none"}, "notes_on_the_results": {"notes": ["By Löwdin's projections, Sn's valence shell holds 1.48 s and 3.39 p electrons, of which the p orbital along the axis of Vzz holds 0.96 electrons, and the two across it 1.22 each on average. These counts move charge from anions to cations, so they compare only between sites with like neighbours, and to about 0.03 electron. In our tests such counts followed large changes of a gradient, but not always those of about 10%. In a few test crystals an s electron was worth about +3.6 mm/s of shift, and a p electron −0.4."]}, "run_times": {"this_property": ["r²SCAN single point with electric field gradients (5 atoms, 3,888 k-points): 14 s on 16 vCPUs (AMD EPYC).", "r²SCAN single point with electric field gradients (5 atoms, 1,600 k-points): 30 s on 4 vCPUs (AMD EPYC).", "r²SCAN single point (5 atoms, 864 k-points): 24 s on 4 vCPUs (AMD EPYC).", "Together these used 7.3 vCPU-minutes."]}}